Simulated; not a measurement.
{"subject": "Segregation of Ge in place of Rh to the Σ3 (111)[1-10] symmetric tilt boundary of RhAl (CsCl type)", "series": ["Guests in place of Rh at the Σ3 (111)[1-10] symmetric tilt boundary of RhAl (CsCl type), in which the guest changes", "Ge in place of Rh at the grain boundaries of RhAl (CsCl type), in which the boundary changes"], "method": "Plane-wave PAW r²SCAN, at a cutoff of 450 eV, with no spin–orbit coupling, zero-point energy or entropy. The periodic cell has 112 sites and one guest for every 0.61 nm² of the boundary, 8.4 Å from its images. Its size is fixed, and its second boundary, whose atoms are held, is 12.4 Å away. The learned potential PET-MAD proposed forms at the boundary from 24 starts. r²SCAN relaxed 3 of those forms, mostly the likeliest to be lowest. The perfect crystal, in a cell of 128 sites, was searched likewise. Throughout, the perfect crystal included, the guest replaces one Rh atom. It may prefer another sort of site, which isn't compared here. A guest beside a vacancy wasn't tried, and a large one may lie lower there. Relaxations ran to 0.015 eV/Å, looser than the program's default, on 6 k-points with a Gaussian smearing of 0.25 eV. Each energy is a single point on 39 k-points, at a smearing of 0.15 eV, with a search for lower electronic states, extrapolated to no smearing. In those the program solves a few k-points and interpolates to the rest, which isn't its default, and the search's trials take a coarser mesh. The other cells' meshes are about as dense. The other methods are such single points on r²SCAN's lowest structures, scaled to their own volume of RhAl: PBEsol (360 eV, lengths × 0.9977) and RPBE (360 eV, lengths × 1.0142). Neighbours are an element's atoms up to 1.25 times as far as its nearest. A Bader charge is left out where the program warned that the basins are ill-defined. A segregation energy is a form's energy less that of the guest's lowest form in the perfect crystal, so a negative one means that the boundary binds it. Whether the guest would dissolve or precipitate isn't tested.", "known_errors": "In our tests on 6 cases in conducting compounds, twice the area moved the lowest segregation energy by 0.03 eV on average (3% of the mean size, and at most 0.05 eV), and the change in the work of separation by 0.02 eV on average (2% of the mean size, and at most 0.03 eV). Harder searches on other potentials found a form over 0.05 eV lower, in the bulk or at the boundary, in 1 of 20 random cases, and on the faces in 1 of 20. The wider cells were of NiAl, RuAl and TiN, the searches were in those, ZrN and TaN, and neither had a silicide or an antisite.", "lab_check": "Too few measurements could be compared to pass or fail our segregation energies in conducting compounds. Against the only one, a loosely measured free energy in NiAl, r²SCAN bound the guest too strongly, by 438% of the measured size.", "clean_boundary": {"method": "r²SCAN", "crystal": "CsCl type", "sigma": 3, "disorientation_deg": 60.0, "energy_J_m2": 1.667, "excess_volume_A": 0.4, "work_of_separation_J_m2": 3.26, "roomiest_hole_radius_A": 2.08, "roomiest_hole_radius_in_the_bulk_A": 1.67, "repeat_in_coincidence_cells": 1, "found_by": "A search of 989 trials on interatomic potentials, ranked by the learned PET-MAD, varied the grains' slide, the boundary's number of atoms and its repeat, at the crystal's composition. r²SCAN relaxed the lowest candidates, and this is the lowest of those that ended soundly, or the simplest that ties with it."}, "in_the_perfect_crystal": [{"form": "in place of Rh", "r²SCAN": {"site_without_the_guest": {"neighbours": "8 Al at a mean 2.58 Å and 6 Rh at a mean 2.98 Å", "Voronoi_volume_A3": 13.2}, "guest_to_neighbours_A": {"Al": [2.63, 2.63, 2.63, 2.63, 2.63, 2.63, 2.63, 2.63], "Rh": [2.98, 2.98, 2.99, 2.99, 2.99, 3.0]}, "guest_Voronoi_volume_A3": 13.8, "largest_move_of_the_host_A": 0.06, "guest_Bader_charge_e": -1.13}}], "at_the_boundary": [{"form": "in place of Rh, 0.6 Å from the plane (the tightest site)", "such_places_per_nm2": 13.02, "r²SCAN": {"site_without_the_guest": {"neighbours": "7 Al at a mean 2.54 Å and 6 Rh at a mean 3.05 Å", "Voronoi_volume_A3": 14.4}, "guest_off_that_site_A": 1.36, "guest_to_neighbours_A": {"Rh": [2.51, 2.56, 2.56, 2.57], "Al": [2.62, 2.62, 2.62, 3.05, 3.05, 3.05, 3.18, 3.18, 3.18]}, "guest_Voronoi_volume_A3": 15.0, "largest_move_of_the_host_A": 0.11, "segregation_energy_eV": -2.0}}, {"form": "in place of Rh, on the plane (the roomiest site)", "such_places_per_nm2": 6.51, "r²SCAN": {"site_without_the_guest": {"neighbours": "8 Al at a mean 2.72 Å and 6 Rh at a mean 3.11 Å", "Voronoi_volume_A3": 16.2}, "guest_to_neighbours_A": {"Al": [2.8, 2.8, 2.81, 2.81, 2.82, 2.82, 2.85, 2.85], "Rh": [3.06, 3.06, 3.11, 3.12, 3.12, 3.12]}, "guest_Voronoi_volume_A3": 17.4, "largest_move_of_the_host_A": 0.11, "segregation_energy_eV": -0.95}}], "lowest_form": {"segregation_energy_eV": {"r²SCAN": -2.0, "PBEsol": -1.94, "RPBE": -1.75}, "agreement": "The methods agree on the sign. In r²SCAN, PBEsol and RPBE the boundary binds the guest. They span 0.25 eV, or 12% of the largest."}, "cohesion": {"method": "The cell is parted at a weak cut, though not the weakest, by 13 Å of vacuum, with a dipole correction, and relaxed. The change in the work of separation is the guest's energy on the faces less that in its lowest form at the boundary (Rice and Wang's measure), so a positive one strengthens it and a negative one embrittles it. This is ideal brittle parting, with no plasticity, and it matters only as far as the guest gathers there. r²SCAN relaxed 5 of the potential's forms on the faces.", "lab_check": "Too few measurements could be compared to pass or fail our changes to cohesion in conducting compounds. r²SCAN had the right sign for 0 of 2 guests that mechanical tests find to strengthen NiAl's boundaries, or for 2 of 2 with the guest left where the cut finds it. No other compound was checked.", "doubts": ["Some of these results are doubtful; see the notes after them."], "with_the_guest_in_its_lowest_form_on_or_just_under_either_face": {"form": "0.9 Å beyond the outermost plane of a face that ends in Rh, with one Rh site left empty 3.0 Å away", "r²SCAN": {"site_without_the_guest": {"neighbours": "4 Al at a mean 2.48 Å and 3 Rh at a mean 2.91 Å"}, "guest_off_that_site_A": 2.98, "guest_to_neighbours_A": {"Rh": [2.4, 2.4, 2.58], "Al": [2.69, 3.13, 3.13]}, "largest_move_of_the_host_A": 0.13, "guest_Bader_charge_e": 0.16, "change_in_work_function_eV": 0.12, "segregation_energy_eV": -4.59}, "change_in_work_of_separation_eV_per_guest": {"r²SCAN": -2.59, "PBEsol": -2.51, "RPBE": -2.26}, "at_this_coverage": {"r²SCAN": {"J_m2": -0.68, "percent_of_the_clean_work": -20.7}}, "agreement": "The methods agree on the sign. In r²SCAN, PBEsol and RPBE it lowers the work of this parting, which may not be the easiest. They span 0.33 eV, or 13% of the largest."}, "with_the_guest_left_where_that_cut_finds_it": {"form": "0.9 Å beyond the outermost plane of a face that ends in Rh, with one Rh site left empty on the other face", "r²SCAN": {"site_without_the_guest": {"neighbours": "7 Al at a mean 2.54 Å and 3 Rh at a mean 2.97 Å"}, "guest_to_neighbours_A": {"Rh": [2.47, 2.47, 2.47, 2.52], "Al": [2.91, 2.92, 2.92]}, "largest_move_of_the_host_A": 0.54, "guest_Bader_charge_e": 0.23, "change_in_work_function_eV": -0.03, "segregation_energy_eV": -3.8}, "change_in_work_of_separation_eV_per_guest": {"r²SCAN": -1.8, "PBEsol": -1.57, "RPBE": -1.48}, "at_this_coverage": {"r²SCAN": {"J_m2": -0.47, "percent_of_the_clean_work": -14.4}}, "agreement": "The methods agree on the sign. In r²SCAN, PBEsol and RPBE it lowers the work of this parting, which isn't the easiest. They span 0.32 eV, or 18% of the largest."}, "notes_on_the_results": {"doubts": ["So its faces are metastable, and the value of a guest that disturbs them is unsure by up to about 0.3 eV."]}}, "structure": {"about": "The lowest form at the boundary, relaxed in r²SCAN, in Å, from the guest outwards. The boundary is normal to z.", "cell": [[8.425, 0.0, 0.0], [4.212, 7.296, 0.0], [0.0, 0.0, 24.867]], "atoms": "Ge 0.00 0.00 0.00; Rh 0.00 0.00 2.51; Rh -2.15 1.24 0.65; Rh 2.15 1.24 0.65; Rh 0.00 -2.48 0.65; Al 2.18 -1.26 -0.70; Al -2.19 -1.26 -0.70; Al 0.00 2.52 -0.70; Al 0.00 2.46 1.79; Al -2.13 -1.23 1.79; Al 2.13 -1.23 1.79; Al 0.00 -2.35 -2.14; Al -2.04 1.18 -2.14; Al 2.04 1.18 -2.14; Al 0.00 0.00 -3.83; Rh -2.12 -1.22 -3.14; Rh 2.12 -1.22 -3.14; Rh 0.00 2.45 -3.14; Al 2.11 1.22 3.33; Al -2.11 1.22 3.33; Al 0.00 -2.44 3.33; Rh 4.21 0.02 -1.39; Rh 2.12 3.64 -1.39; Rh -4.21 -2.43 0.59; Rh 2.10 -1.21 4.27; Rh -2.10 -1.21 4.27; Rh 0.00 2.42 4.27; Al 4.21 2.43 -0.66; Rh -4.21 0.00 2.54; Rh -2.11 -3.65 2.54; Al 0.00 0.00 5.10; Al 4.21 2.43 1.82; Al -4.21 -2.43 -2.23; Rh 0.00 -2.42 -4.79; Rh 2.10 1.22 -4.79; Rh -2.10 1.22 -4.79; Al 2.10 -3.65 -3.93; Al -2.10 -3.65 -3.93; Al 4.21 0.01 -3.93; Rh 4.21 2.44 -3.11; Al -4.21 -2.43 3.32; Al -2.11 -1.21 -5.66; Al 2.11 -1.21 -5.66; Al 0.00 2.44 -5.66; Rh 0.00 -2.43 5.95; Rh 2.11 1.22 5.95; Rh -2.11 1.22 5.95; Rh 4.21 2.43 4.28; Rh 0.00 0.01 -6.50; Al -2.11 -3.65 5.08; Al -4.21 0.00 5.08; Rh -4.21 -2.43 -4.86; Al -2.11 -1.21 6.81; Al 2.11 -1.21 6.81; Al 0.00 2.44 6.81; Rh 6.30 3.64 -1.39; Al 4.21 2.44 -5.64; Rh 0.00 0.00 7.67; Rh -4.21 -2.43 5.95; Rh -6.32 -3.65 2.54; Rh 4.21 0.02 -6.52; Rh 2.12 3.65 -6.52; Al 0.00 -2.43 -7.38; Al 2.11 1.22 -7.38; Al -2.11 1.22 -7.38; Al 4.21 2.44 6.81; Rh -2.11 -1.21 -8.19; Rh 2.11 -1.21 -8.19; Rh 0.00 2.44 -8.19; Rh -2.11 -3.64 7.66; Rh 2.11 -3.64 7.66; Rh 4.21 0.00 7.66; Al -4.21 -2.43 -7.40; Al 0.00 -2.43 8.54; Al -2.11 1.22 8.54; Al 2.11 1.22 8.54; Al -6.32 -3.65 5.08; Al 0.00 0.01 -9.14; Rh 4.21 2.44 -8.19; Rh -2.11 -1.21 9.34; Rh 2.11 -1.21 9.34; Rh 0.00 2.44 9.34; Rh 6.31 3.65 -6.52; Al -4.21 -2.43 8.54; Al -2.10 -3.64 -9.15; Al 2.10 -3.64 -9.15; Al 4.21 0.01 -9.15; Rh 0.00 -2.43 -9.92; Rh -2.11 1.22 -9.92; Rh 2.11 1.22 -9.92; Al 0.00 0.01 10.31; Rh 4.21 2.44 9.34; Al 2.11 -1.21 -10.63; Al -2.11 -1.21 -10.63; Al 0.00 2.44 -10.63; Rh -4.21 -2.43 -9.92; Al -2.11 -3.64 10.31; Al 2.11 -3.64 10.31; Al 4.21 0.01 10.31; Rh 0.00 -2.43 11.08; Rh -2.11 1.22 11.08; Rh 2.11 1.22 11.08; Al 4.21 2.44 -10.63; Rh 0.00 0.01 -11.86; Al 2.11 -1.21 11.79; Al -2.11 -1.21 11.79; Al 0.00 2.44 11.79; Rh -4.21 -2.43 11.08; Rh -2.11 -3.64 -11.86; Rh 2.11 -3.64 -11.86; Rh 4.21 0.01 -11.86; Al 4.21 2.44 11.79"}, "run_times": ["relaxations with the learned potential PET-MAD, which propose the guest's sites, 3 runs (112 to 128 atoms): 44 to 75 s each on 16 vCPUs (AMD EPYC, Intel Xeon).", "r²SCAN relaxation, 14 runs (112 to 128 atoms): 96 to 1,332 s each on 8 vCPUs (AMD EPYC, Intel Xeon).", "r²SCAN single point, with a search for lower electronic states, in the DFT code, 3 runs (112 to 128 atoms): 32 to 38 s each on one H100.", "r²SCAN single point, with a search for lower electronic states, in the DFT code (128 atoms): 446 s on 16 vCPUs (Intel Xeon).", "PBEsol stresses of the perfect crystal, for its lattice, in the DFT code (2 atoms): 10 s on 16 vCPUs (AMD EPYC).", "PBEsol single point, with a search for lower electronic states, in the DFT code (128 atoms): 80 s on 16 vCPUs (AMD EPYC).", "PBEsol single point, with a search for lower electronic states, in the DFT code, 2 runs (112 to 128 atoms): 21 s each on one H100.", "RPBE stresses of the perfect crystal, for its lattice, in the DFT code (2 atoms): 8 s on 16 vCPUs (AMD EPYC).", "RPBE single point, with a search for lower electronic states, in the DFT code (128 atoms): 102 s on 16 vCPUs (AMD EPYC 9755).", "RPBE single point, with a search for lower electronic states, in the DFT code (128 atoms): 17 s on one H200.", "r²SCAN single point, with a search for lower electronic states, in the DFT code, 3 runs (112 atoms): 775 to 1,637 s each on 8 vCPUs (Intel Xeon).", "PBEsol single point, with a search for lower electronic states, in the DFT code, 4 runs (112 atoms): 294 to 548 s each on 8 vCPUs (AMD EPYC, Intel Xeon, Intel Xeon 6975P-C).", "RPBE single point, with a search for lower electronic states, in the DFT code, 4 runs (112 atoms): 341 to 572 s each on 8 vCPUs (AMD EPYC, Intel Xeon).", "r²SCAN single point, with a search for lower electronic states, in the DFT code (112 atoms): 47 s on one H200.", "r²SCAN relaxation, 2 runs (112 atoms): 12 to 13 s each on one H100.", "RPBE single point, with a search for lower electronic states, in the DFT code (112 atoms): 20 s on one H100."]}